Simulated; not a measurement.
{"formula": "Bi12TiO20", "space_group": "I23", "property": "relaxed structure and ground state", "method": {"name": "LDA", "program": "dft", "in_general": "The crystal is relaxed with density functional theory in a plane-wave PAW code, using LDA, the local density approximation, with spin. DFT starts from a learned potential's guess (PET-MAD or PET-OMat) where that lies near the starting structure, and from the starting structure too where the guess goes far. A few collinear magnetic orders are tried wherever a moment survives, and the relaxation keeps the starting symmetry unless such an order lowers it. All this is at 0 K, for perfectly ordered crystals, without zero-point energy, spin–orbit coupling, a Hubbard U or long-range dispersion forces.", "caveats": ["Spin–orbit coupling, which is left out, may narrow this gap. In our tests on 266 insulators with bismuth, pooled over methods from PBE and r²SCAN to hybrids and G₀W₀, it took 0.45 eV off the gap in the median, and up to 1.7.", "Its PAW files were made for PBE, and in tests two programs' LDA formation energies typically differed by 0.01 eV per atom, and by 0.02 in oxides."]}, "structure": {"cell": {"a": 10.013}, "sites": [["Bi", "24f", 0.0136, 0.1751, 0.3201], ["Ti", "2a", 0, 0, 0], ["O", "8c", 0.194, 0.194, 0.194], ["O", "8c", 0.3956, 0.3956, 0.3956], ["O", "24f", 0.0109, 0.3678, 0.7547]], "relaxed_in": "LDA", "starting_structure": "a calculated one from the Materials Project", "before_relaxation": {"space_group": "I23", "cell": {"a": 10.18}, "sites": [["Bi", "24f", 0.0148, 0.1766, 0.3195], ["Ti", "2a", 0, 0, 0], ["O", "8c", 0.1941, 0.1941, 0.1941], ["O", "8c", 0.3961, 0.3961, 0.3961], ["O", "24f", 0.0114, 0.3679, 0.7515]]}}, "values": {"volume_Å3_per_atom": 15.21, "density_g_per_cm3": 9.51, "formation_energy_eV_per_atom": -1.637, "band_gap_eV": 2.22, "least_direct_gap_eV": 2.66, "magnetic_order": "none"}, "notes_on_the_results": {"notes": ["Relaxed Bi₁₂TiO₂₀: space group I23, 33 atoms in the primitive cell, 15.21 Å³ per atom, 9.51 g/cm³", "Neighbours: Bi has 6 O (3 at 2.08 to 2.22, 2 at 2.53 to 2.56 and 1 at 3.01 Å) [1 more O at 3.11 Å]. Ti has 4 O at 1.81 Å [TiO₄ tetrahedron]. O1 has 3 Bi at 2.21 Å. O2 has 1 Ti at 1.81 Å and 3 Bi at 2.56 Å. O3 has 4 Bi (2 at 2.08 to 2.22, 1 at 2.53 and 1 at 3.01 Å, the nearest two 117° apart). The shortest Bi–Bi distance is 3.52 Å and Bi–Ti 3.66 Å.", "Formation energy: −1.637 eV per atom, from rhombohedral Bi (space group R-3m), ω-Ti (space group P6/mmm; LDA puts this form 24 meV per atom lower than hcp Ti) and O₂ molecules.", "Magnetism: no moments survive from a start with parallel spins.", "Band gap (LDA): 2.22 eV, indirect, from Γ to H. The least direct gap is 2.66 eV, at a point near k = (0.61, 0.07, 0). Spin–orbit coupling, which is left out, may narrow this gap. In our tests on 266 insulators with bismuth, pooled over methods from PBE and r²SCAN to hybrids and G₀W₀, it took 0.45 eV off the gap in the median, and up to 1.7. Here k is in the reciprocal axes of the conventional cell."]}, "run_times": {"this_calculation": ["The learned potential PET-MAD, first guess at the structure, which DFT may not use (33 atoms): 13 s on 4 vCPUs (AMD EPYC).", "LDA single point, 2 runs (33 atoms): 29 s (3×3×3 k-mesh, spin-polarised) and 35 s (5×5×5 k-mesh) on 4 vCPUs.", "LDA relaxation (33 atoms, 3×3×3 k-mesh, 7 steps): 51 s on 4 vCPUs (AMD EPYC).", "LDA single point with band energies, 2 runs (33 atoms, 3×3×3 k-mesh): 26 s (bands at 37 k-points) and 42 s (bands at 25 k-points) on 16 vCPUs.", "LDA single point with band energies (33 atoms, 3×3×3 k-mesh, bands at 19 k-points): 68 s on 4 vCPUs (AMD EPYC).", "Together these used 31 vCPU-minutes."]}}